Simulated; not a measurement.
{"material": "amorphous Al₆₃Hf₃₇ oxide", "family": "optical oxide films and glasses", "design": {"base": "Al", "second": "Hf", "second_percent": 37, "third": null, "third_percent": 0, "fourth": null, "fourth_percent": 0}, "nominal_atomic_percent": {"Al": 23.46, "Hf": 13.78, "O": 62.76}, "method": "One cell of this glass, which learned potentials quenched from the melt and DFT then relaxed. One cell's values scatter about the glass's. Springs kept the hot anions from pairing. So fast a quench leaves more disorder than a real glass has, and the composition may really crystallise or unmix. VASP then calculated the cells in r²SCAN+rVV10 at one k-point, without spin. A cell counts as relaxed if no force is over 0.15 eV/Å. A learned potential proposes how the ions follow a strain or a field, and directions in which it slides are pinned. That can leave one cell's modulus a fifth too high. The moduli are Voigt's averages, an upper bound. Neighbours are counted within 1.32 times the cation's usual distance to its three nearest anions, and their means are over the cations. The mean bond length averages each kind of bond's median. The formation energy is from the elements' crystals and molecules, whose runs had their own cutoff and k-meshes, with no correction. The electrons' responses are plain r²SCAN's. The spectrum is of independent electrons on a finer mesh, with the empty bands raised by HSE06's shift. Tauc's line is fitted where α is 30,000 to 200,000 per cm, and no gap is given where it ends well below the cells' lowest transitions. The index is at 633 nm, from ε∞ in a finite field, with that spectrum's dispersion.", "check_against_measurements": {"summary": "Against measurements on dense films and bulk glasses of oxides and oxynitrides, this method's mean error, and its root-mean-square error in a change, were: density 1% low and 5% (45 cases); Young's modulus 18% low and 21% (29 cases); index 1% high and 3% (34 cases); dielectric constant κ 3% low and 37% (76 cases); Tauc gap 13% low and 23% (31 cases, and 1 with no value). Over amorphous materials of all sorts, they were 1% high and 2% for 50 bond lengths, and 1% high and 13% for 53 coordination numbers. No formation energy or thermal conductivity was compared.", "properties": {"density": {"bar": "met", "least_change_taken_as_resolved": "12%"}, "Young's modulus": {"bar": "missed, with an error in a change of 21% (23% among films), against a bar of 11% and 64% for predicting no change", "least_change_taken_as_resolved": "26%"}, "refractive index": {"bar": "missed, with an error in a change of 4.1% among films, against a bar of 3.5% and 19% for predicting no change", "least_change_taken_as_resolved": "7%"}, "dielectric constant κ": {"bar": "missed, with an error in a change of 37% (45% among films), against a bar of 15% and 90% for predicting no change", "least_change_taken_as_resolved": "57%"}, "Tauc gap": {"bar": "missed, with an error in a change of 23%, against a bar of 9% and 39% for predicting no change", "least_change_taken_as_resolved": "26%"}, "mean bond length": {"bar": "missed, with an error in a change of 2.7% among films, against a bar of 2% and 22% for predicting no change", "least_change_taken_as_resolved": "4%"}, "mean coordination number": {"bar": "missed, with an error in a change of 13% (15% among films), against a bar of 10% and 69% for predicting no change", "least_change_taken_as_resolved": "17%"}}}, "atoms_in_the_cell": {"Al": 24, "Hf": 14, "O": 64}, "density_g_per_cm3": 5.95, "youngs_modulus_gpa": 153.316, "mean_coordination": 5.184, "mean_bond_length_angstrom": 1.939, "formation_energy_ev_per_atom": -3.433, "static_dielectric_constant": 11.288, "refractive_index": 1.851, "tauc_gap_ev": 6.015, "bulk_modulus_gpa": 113.231, "shear_modulus_gpa": 60.155, "electronic_dielectric_constant": 3.355, "hse06_gap_between_levels_at_gamma_ev": 5.6, "failures": [], "structure_from_the_learned_potential": {"cubic_cell_side_angstrom": 10.54, "positions_angstrom": {"Al": [[0.296, 7.5, 3.443], [5.418, 9.855, 1.563], [7.527, 7.767, 0.2], [3.696, 1.056, 9.986], [8.787, 2.848, 3.135], [4.431, 8.276, 4.25], [6.928, 4.485, 6.524], [9.251, 3.135, 8.035], [10.529, 8.089, 7.486], [5.683, 5.563, 3.657], [3.851, 1.397, 6.832], [6.28, 5.554, 9.705], [3.29, 7.62, 7.068], [7.852, 6.806, 7.635], [0.488, 1.555, 0.582], [3.185, 2.5, 4.097], [9.948, 5.905, 9.808], [5.964, 2.684, 8.903], [9.647, 8.772, 1.11], [1.656, 8.044, 9.982], [0.719, 1.647, 3.418], [2.678, 3.618, 10.336], [8.168, 5.183, 1.858], [4.301, 4.33, 6.481]], "Hf": [[4.932, 8.408, 9.444], [0.699, 0.361, 8.333], [4.003, 6.226, 1.329], [7.821, 0.531, 9.496], [6.148, 0.876, 4.141], [5.671, 2.791, 1.413], [6.478, 9.549, 6.776], [0.729, 4.442, 1.925], [8.03, 7.719, 4.562], [9.11, 1.04, 5.658], [2.419, 9.584, 1.942], [1.52, 5.282, 7.843], [9.701, 4.798, 5.254], [1.627, 9.932, 5.309]], "O": [[2.636, 4.922, 0.99], [7.174, 6.001, 0.631], [1.467, 7.28, 7.013], [7.508, 3.474, 2.022], [10.223, 4.422, 8.69], [1.557, 8.761, 3.56], [3.015, 8.366, 8.79], [9.412, 4.606, 3.218], [5.047, 8.137, 7.395], [10.023, 2.655, 4.57], [7.927, 5.918, 5.872], [1.068, 6.224, 2.627], [4.332, 9.549, 2.981], [1.794, 3.193, 3.261], [6.185, 9.924, 8.818], [1.078, 3.164, 0.308], [5.635, 3.449, 7.291], [7.082, 5.282, 8.136], [0.019, 9.67, 6.584], [1.445, 0.756, 1.884], [1.949, 0.892, 9.781], [4.721, 6.385, 9.983], [8.225, 9.562, 0.381], [10.023, 2.152, 2.077], [9.888, 0.943, 9.886], [6.232, 1.487, 10.368], [5.944, 8.355, 0.878], [6.921, 7.469, 9.112], [5.143, 4.683, 2.208], [5.724, 3.93, 10.141], [8.016, 0.325, 7.412], [0.829, 4.606, 6.135], [0.449, 8.993, 8.942], [6.352, 0.634, 2.181], [9.63, 4.952, 0.785], [6.051, 8.282, 4.868], [4.382, 6.778, 3.339], [10.482, 0.266, 4.368], [2.383, 0.926, 4.28], [4.777, 2.278, 3.384], [7.81, 2.537, 8.845], [2.994, 7.904, 0.829], [7.662, 10.163, 4.917], [9.272, 7.346, 0.179], [5.15, 0.496, 5.929], [10.218, 1.797, 7.308], [2.739, 3.931, 8.642], [1.141, 6.375, 9.657], [8.021, 8.25, 6.619], [9.984, 6.929, 4.884], [7.649, 2.099, 4.356], [0.815, 8.941, 0.87], [2.349, 0.436, 6.987], [4.116, 10.165, 0.376], [9.333, 8.306, 2.826], [9.53, 6.784, 8.138], [3.779, 2.434, 0.53], [7.306, 6.224, 3.275], [3.485, 2.88, 5.824], [5.573, 4.834, 5.258], [8.477, 3.564, 6.454], [4.456, 1.567, 8.481], [3.473, 5.798, 6.947], [3.251, 8.596, 5.521]]}}, "structure_relaxed_by_dft": {"cubic_cell_side_angstrom": 10.519, "positions_angstrom": {"Al": [[0.313, 7.469, 3.441], [5.424, 9.84, 1.559], [7.511, 7.746, 0.199], [3.69, 1.052, 9.975], [8.77, 2.842, 3.13], [4.43, 8.266, 4.251], [6.903, 4.473, 6.509], [9.232, 3.124, 8.018], [10.461, 8.08, 7.438], [5.661, 5.553, 3.654], [3.848, 1.384, 6.823], [6.261, 5.54, 9.686], [3.274, 7.621, 7.053], [7.834, 6.784, 7.619], [0.499, 1.544, 0.566], [3.178, 2.498, 4.096], [9.928, 5.892, 9.79], [5.951, 2.673, 8.889], [9.627, 8.763, 1.108], [1.642, 8.038, 9.955], [0.724, 1.644, 3.408], [2.678, 3.616, 10.29], [8.149, 5.175, 1.857], [4.271, 4.318, 6.499]], "Hf": [[4.909, 8.386, 9.438], [0.695, 0.354, 8.312], [3.984, 6.217, 1.334], [7.794, 0.527, 9.475], [6.137, 0.864, 4.133], [5.659, 2.778, 1.418], [6.464, 9.52, 6.768], [0.734, 4.418, 1.9], [8.022, 7.712, 4.55], [9.099, 1.03, 5.647], [2.427, 9.572, 1.944], [1.509, 5.299, 7.82], [9.676, 4.781, 5.244], [1.622, 9.91, 5.3]], "O": [[2.626, 4.907, 0.972], [7.156, 5.986, 0.63], [1.446, 7.288, 6.983], [7.491, 3.467, 2.021], [10.207, 4.411, 8.669], [1.565, 8.734, 3.557], [2.996, 8.36, 8.764], [9.386, 4.603, 3.214], [5.034, 8.113, 7.387], [10.009, 2.651, 4.561], [7.902, 5.908, 5.861], [1.092, 6.209, 2.609], [4.35, 9.545, 2.993], [1.792, 3.191, 3.253], [6.176, 9.893, 8.81], [1.078, 3.156, 0.279], [5.62, 3.435, 7.281], [7.066, 5.261, 8.122], [10.516, 9.671, 6.555], [1.449, 0.761, 1.877], [1.945, 0.88, 9.767], [4.701, 6.366, 9.962], [8.197, 9.541, 0.387], [10.015, 2.164, 2.064], [9.866, 0.931, 9.864], [6.212, 1.475, 10.353], [5.927, 8.327, 0.885], [6.905, 7.448, 9.088], [5.118, 4.672, 2.207], [5.709, 3.919, 10.125], [7.989, 0.33, 7.388], [0.834, 4.602, 6.113], [0.427, 8.965, 8.907], [6.358, 0.641, 2.176], [9.609, 4.942, 0.78], [6.046, 8.249, 4.885], [4.369, 6.773, 3.34], [10.468, 0.27, 4.343], [2.39, 0.917, 4.264], [4.771, 2.266, 3.38], [7.794, 2.523, 8.826], [2.989, 7.903, 0.814], [7.652, 10.123, 4.893], [9.255, 7.336, 0.177], [5.148, 0.488, 5.926], [10.202, 1.795, 7.287], [2.754, 3.938, 8.594], [1.142, 6.362, 9.64], [8.044, 8.24, 6.62], [9.971, 6.913, 4.884], [7.636, 2.091, 4.347], [0.816, 8.943, 0.861], [2.347, 0.428, 6.976], [4.11, 10.147, 0.391], [9.322, 8.28, 2.823], [9.514, 6.751, 8.124], [3.766, 2.434, 0.533], [7.284, 6.214, 3.268], [3.472, 2.865, 5.826], [5.546, 4.823, 5.257], [8.452, 3.547, 6.439], [4.447, 1.557, 8.471], [3.46, 5.808, 6.928], [3.254, 8.595, 5.513]]}}, "run_times": ["melt and quench on the learned potential PET-MAD-S 1.6 (with VASP's single points, to correct its pressure), 3 runs (102 atoms): 5,782 to 7,829 s each on 4 vCPUs (AMD EPYC).", "r²SCAN+rVV10 relaxation in VASP, 6 runs (102 atoms): 198 to 1,092 s each on 16 vCPUs (AMD EPYC, Intel Xeon).", "r²SCAN response to a field in VASP, 4 runs (102 atoms): 1,119 to 1,566 s each on 16 vCPUs (AMD EPYC, Intel Xeon).", "r²SCAN+rVV10 force constants in VASP, 4 runs (102 atoms): 394 to 479 s each on 16 vCPUs (AMD EPYC, Intel Xeon).", "r²SCAN+rVV10 elastic constants in VASP, 6 runs (102 atoms): 579 to 1,401 s each on 16 vCPUs (Intel Xeon).", "HSE06 levels in VASP, 4 runs (102 atoms): 125 to 229 s each on 16 vCPUs (AMD EPYC).", "r²SCAN optical spectrum in VASP, 4 runs (102 atoms): 410 to 912 s each on 16 vCPUs (AMD EPYC, Intel Xeon).", "melt and quench on the learned potential PET-MAD-S 1.6, 3 runs (102 atoms): 8,857 to 9,044 s each on 4 vCPUs (AMD EPYC)."]}